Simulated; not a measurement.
{"formula": "Rb3Ac2USe6", "space_group": "C2/m", "property": "refractive index and optical absorption", "method": {"name": "r²SCAN+rVV10 by independent particles, moved to HSE06's gap, without excitons, local fields, phonons or spin–orbit coupling", "program": "dft", "known_error": "We have no test on magnets, and in our tests on 54 other crystals with direct gaps over 1.2 eV, it missed the refractive index measured below the gap by 3% on average."}, "notes": ["Spin–orbit coupling, which is left out, splits a partly filled f shell, and may change the gap and this spectrum markedly.", "The onsets share the error of HSE06's gap. We have no test on such magnets, and in our tests on four magnetic dioxides of actinides HSE06 missed the measured gap by 0.3 eV on average.", "Coordinates of k are in the reciprocal axes of the conventional cell.", "The remaining notes are on the crystal's structure and ground state.", "A partly filled 5f shell has several states in r²SCAN, and a calculation can end in one that is up to 0.1 eV per atom above the lowest, with another gap and another ranking of the magnetic orders.", "The ground state's moments on uranium are the spins alone, without the orbital moments that spin–orbit coupling brings. The real moments on uranium, and their order, may be quite different, or they may vanish.", "r²SCAN puts the filled 5f levels of uranium too high and the empty ones too low, so the real gap may be much wider than r²SCAN's.", "The ground state's two gaps alone don't show whether spin–orbit coupling has inverted the bands.", "With spin–orbit coupling a gap in r²SCAN+rVV10 is usually too narrow, unless the bands are inverted, so it needn't be nearer the real one than the gap without.", "r²SCAN+rVV10 can choose the wrong magnetic order, or give one to a crystal that really has none."], "caution": "Some of these results are doubtful; see the notes after them.", "structure": {"cell": {"a": 7.803, "b": 13.515, "c": 8.328, "beta": 108.22}, "sites": [["Rb", "2a", 0, 0, 0], ["Rb", "4g", 0, 0.3318, 0], ["Ac", "4h", 0, 0.1665, 0.5], ["U", "2d", 0, 0.5, 0.5], ["Se", "4i", 0.2477, 0, 0.7083], ["Se", "8j", 0.2304, 0.339, 0.7081]], "relaxed_in": "r²SCAN+rVV10", "starting_structure": "a calculated one from the Alexandria database"}, "values": {"refractive_index_at_long_wavelengths": 2.2, "electronic_permittivity": 4.84, "refractive_index_at_589_nm": 2.1, "refractive_index_at_589_nm_by_polarisation": {"along b": 2.08, "along a": 2.1, "perpendicular to the ab plane": 2.13}, "birefringence_at_long_wavelengths": 0.147, "birefringence_at_589_nm": 0.056, "abbe_number": null, "onset_of_direct_absorption_at_1_per_μm_eV": 1.48, "onset_above_band_gap_eV": 0.04, "onset_of_direct_absorption_at_10_per_μm_eV": 4.11, "direct_absorption_at_589_nm_per_μm": 4.3, "efficiency_of_an_ideal_solar_cell_0.5_μm_thick_by_direct_absorption_percent": 28.8}, "ground_state": {"method": "r²SCAN+rVV10", "program": "dft", "energy_above_hull_meV_per_atom": 7, "magnetic_order": "ferromagnetic", "kind_of_order_is_decided_in_this_method": false}, "notes_on_the_results": {"notes": ["Every transition is moved up by 0.96 eV, which makes the least direct gap 1.47 eV, as in HSE06. The band gap in HSE06 is 1.44 eV, and without phonons nothing is absorbed between the two.", "The transition across r²SCAN+rVV10's least direct gap, at the zone-boundary point k = (0, 1, 0), is weak: its Kane energy 2|p|²/m is 0.16 eV, as a mean over polarisations. That is summed over the 2 transitions within about 0.03 eV of the lowest. The first transition at that point whose mean Kane energy is 1 eV or more lies 2.49 eV higher.", "The polarisations' onsets lie close together: their spread, from where one reaches 1 per μm to where all do, is 0.03 eV.", "Up to 8 eV, the mean ε₂, smoothed by 0.1 eV, has peaks of 1.2 at 1.7 eV, 5.0 at 4.9 eV and 7.4 at 7.3 eV.", "Light of 589 nm lies above the direct gap, so the index there is the real part of a complex one, which we haven't tested and which can change fast with the wavelength. The mean index doesn't rise from 656 nm to 486, where it is 2.22 and 2.18, so it has no Abbe number.", "Sunlight (AM1.5G) offers 31.1 mA/cm² above the band gap of 1.44 eV, of which a film 500 nm thick on a mirror, with no reflection at its front, absorbs 27.3. With only the radiative loss of a perfect absorber with that gap, a film's efficiency would be 28.8%. That is as uncertain as the absorption near the edge.", "The shift exceeds the gap that it corrects, so the strength of the absorption near the edge is uncertain. Where that absorption is strong, the index is uncertain too, even at long wavelengths. In a magnet one shift for all transitions is crude, and those within an ion's own shell, which colour many such crystals, are missing. With uranium, spin–orbit coupling could lower the edge by anything from almost nothing to about 1.2 eV, and no value from this spectrum is corrected for that. If p, d or f levels of uranium form a band edge, spin–orbit coupling mixes them, which can brighten a weak or forbidden transition, though not one that parity forbids. r²SCAN+rVV10 misplaces the f levels of uranium, so the transitions from or to them are unreliable.", "The remaining notes are on the crystal's structure and ground state.", "The magnetic order is undecided, since the lowest states are too close to rank with confidence.", "The gap depends on the order: in r²SCAN+rVV10 and on the same k-points, another state, with opposed spins and no net moment, has a gap that is 0.06 eV wider."]}, "run_times": {"this_property": ["HSE06 single point with band energies, 2 runs (12 atoms, 18 k-points, bands at 6 k-points, spin-polarised): 10 to 12 min each on 32 vCPUs (Intel Xeon).", "PBEsol+U single point, 2 runs (12 atoms, 8 k-points, spin-polarised): 14 s to 2.3 min each on 4 vCPUs (AMD EPYC).", "PBEsol+U search for the lowest filling of the orbitals (12 atoms, 8 k-points, spin-polarised, light settings): 1.9 min on 4 vCPUs (AMD EPYC).", "r²SCAN+rVV10 single point with independent-particle optics, 2 runs (12 atoms, 160 k-points, spin-polarised): 3.5 min (1 k-point for the optics, 57 empty bands) and 35 min (108 empty bands, k·p interpolation between the k-points) on 16 vCPUs (Intel Xeon).", "Together these used 23 vCPU-hours."]}}